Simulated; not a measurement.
{"series": "Ni adatoms on Al(111), under strain", "what_changes": "the biaxial strain", "about": "These values are gathered from the members' own records, and the series may have further members that aren't given here. A pair of members is compared in the methods that have both. The methods disagree on it if two put it in opposite orders, each by more than any stated margin, and it's otherwise too close to tell if one is within that margin. Signs are counted likewise. A percentage is null where the mean size is within the margin. Agreement between methods doesn't show that they're right.", "quantities": [{"quantity": "barrier for hopping, in the easiest direction, in eV", "methods_and_checks": [{"for": ["3% of biaxial compression", "1.5% of biaxial compression", "1.5% of biaxial tension", "3% of biaxial tension"], "about": "Plane-wave PAW in the DFT code. Sites and paths were searched on a learned potential that was corrected to each member's first method, and were converged in every semilocal one, while any hybrid's values are single points. A barrier for hopping is the highest saddle on the lowest route that was found from the adatom's lowest site to a copy of it, less that site's energy. On flat faces, mostly of metals, r²SCAN+rVV10's barriers have a median error of 26% against 87 measurements, which misses our mark of 20%. No strained, capped, alloyed or partly covered metal was among them."}, {"for": ["no strain"], "about": "Plane-wave PAW in the DFT code. Sites and paths were searched on a learned potential that was corrected to each member's first method, and were converged in every semilocal one, while any hybrid's values are single points. A barrier for hopping is the highest saddle on the lowest route that was found from the adatom's lowest site to a copy of it, less that site's energy. On flat faces, mostly of metals, r²SCAN+rVV10's barriers have a median error of 26% against 87 measurements, which misses our mark of 20%."}], "members": [{"member": "3% of biaxial compression", "r²SCAN+rVV10": 0.04, "PBEsol": 0.084, "RPBE": 0.062}, {"member": "1.5% of biaxial compression", "r²SCAN+rVV10": 0.049, "PBEsol": 0.083, "RPBE": 0.051}, {"member": "no strain", "r²SCAN+rVV10": 0.063, "PBEsol": 0.1, "RPBE": 0.066}, {"member": "1.5% of biaxial tension", "r²SCAN+rVV10": 0.092, "PBEsol": 0.128, "RPBE": 0.087}, {"member": "3% of biaxial tension", "note": "Its own record lists a doubt, and the adatom is only metastable on the surface. A rearranged structure has an adsorption energy of -5.29 eV in r²SCAN+rVV10.", "r²SCAN+rVV10": 0.267, "PBEsol": 0.364, "RPBE": 0.261}], "agreement": {"margin": 0.02, "all methods": {"on_each_member's_sign": {"agree": 5, "disagree": 0}, "on_each_pair's_order": {"agree": 7, "disagree": 0, "too_close_to_tell": 3}}, "PBEsol against r²SCAN+rVV10": {"on_each_member's_sign": {"agree": 5, "disagree": 0}, "on_each_pair's_order": {"agree": 7, "disagree": 0, "too_close_to_tell": 3}, "mean_difference": 0.0496, "mean_absolute_difference_as_percent_of_the_mean_size": 48.5, "mean_absolute_difference_in_changes_between_members_as_percent_of_their_mean_size": 27.0}, "RPBE against r²SCAN+rVV10": {"on_each_member's_sign": {"agree": 5, "disagree": 0}, "on_each_pair's_order": {"agree": 7, "disagree": 0, "too_close_to_tell": 3}, "mean_difference": 0.0032, "mean_absolute_difference_as_percent_of_the_mean_size": 7.4, "mean_absolute_difference_in_changes_between_members_as_percent_of_their_mean_size": 12.9}}}, {"quantity": "barrier for exchange with a surface atom, in eV", "methods_and_checks": [{"for": ["3% of biaxial compression", "1.5% of biaxial compression", "1.5% of biaxial tension", "3% of biaxial tension"], "about": "Plane-wave PAW in the DFT code. Sites and paths were searched on a learned potential that was corrected to each member's first method, and were converged in every semilocal one, while any hybrid's values are single points. In an exchange the adatom takes a surface atom's place, and that atom becomes the adatom. On flat faces, mostly of metals, r²SCAN+rVV10's barriers have a median error of 26% against 87 measurements, which misses our mark of 20%. No strained, capped, alloyed or partly covered metal was among them."}, {"for": ["no strain"], "about": "Plane-wave PAW in the DFT code. Sites and paths were searched on a learned potential that was corrected to each member's first method, and were converged in every semilocal one, while any hybrid's values are single points. In an exchange the adatom takes a surface atom's place, and that atom becomes the adatom. On flat faces, mostly of metals, r²SCAN+rVV10's barriers have a median error of 26% against 87 measurements, which misses our mark of 20%."}], "members": [{"member": "3% of biaxial compression", "r²SCAN+rVV10": 0.479, "PBEsol": 0.473, "RPBE": 0.45}, {"member": "1.5% of biaxial compression", "r²SCAN+rVV10": 0.563, "PBEsol": 0.492, "RPBE": 0.456}, {"member": "no strain", "r²SCAN+rVV10": 0.347, "PBEsol": 0.199, "RPBE": 0.255}, {"member": "1.5% of biaxial tension", "r²SCAN+rVV10": 0.09, "PBEsol": 0.046, "RPBE": 0.075}, {"member": "3% of biaxial tension", "note": "Its own record lists a doubt, and the adatom is only metastable on the surface. A rearranged structure has an adsorption energy of -5.29 eV in r²SCAN+rVV10.", "r²SCAN+rVV10": 0.011, "PBEsol": 0.003, "RPBE": 0.007}], "agreement": {"margin": 0.02, "all methods": {"on_each_member's_sign": {"agree": 4, "disagree": 0, "too_close_to_tell": 1}, "on_each_pair's_order": {"agree": 9, "disagree": 0, "too_close_to_tell": 1}}, "PBEsol against r²SCAN+rVV10": {"on_each_member's_sign": {"agree": 4, "disagree": 0, "too_close_to_tell": 1}, "on_each_pair's_order": {"agree": 9, "disagree": 0, "too_close_to_tell": 1}, "mean_difference": -0.0554, "mean_absolute_difference_as_percent_of_the_mean_size": 18.6, "mean_absolute_difference_in_changes_between_members_as_percent_of_their_mean_size": 23.2}, "RPBE against r²SCAN+rVV10": {"on_each_member's_sign": {"agree": 4, "disagree": 0, "too_close_to_tell": 1}, "on_each_pair's_order": {"agree": 9, "disagree": 0, "too_close_to_tell": 1}, "mean_difference": -0.0494, "mean_absolute_difference_as_percent_of_the_mean_size": 16.6, "mean_absolute_difference_in_changes_between_members_as_percent_of_their_mean_size": 19.0}}}, {"quantity": "adsorption energy, in eV", "methods_and_checks": ["Plane-wave PAW in the DFT code. Sites and paths were searched on a learned potential that was corrected to each member's first method, and were converged in every semilocal one, while any hybrid's values are single points. An adsorption energy is from the clean slab and the free atom, and is negative where the atom binds. Against 26 measured adsorption energies of metal atoms, nearly all on metals, r²SCAN+rVV10's median error is 26% (0.53 eV; always guessing the measured median gives 15%), and it binds too strongly in 21. That misses our mark of 10%."], "members": [{"member": "3% of biaxial compression", "r²SCAN+rVV10": -3.681, "PBEsol": -4.535, "RPBE": -3.526}, {"member": "1.5% of biaxial compression", "r²SCAN+rVV10": -3.806, "PBEsol": -4.629, "RPBE": -3.606}, {"member": "no strain", "r²SCAN+rVV10": -3.861, "PBEsol": -4.683, "RPBE": -3.658}, {"member": "1.5% of biaxial tension", "r²SCAN+rVV10": -3.947, "PBEsol": -4.768, "RPBE": -3.746}, {"member": "3% of biaxial tension", "note": "Its own record lists a doubt, and the adatom is only metastable on the surface. A rearranged structure has an adsorption energy of -5.29 eV in r²SCAN+rVV10.", "r²SCAN+rVV10": -4.204, "PBEsol": -5.071, "RPBE": -3.97}], "agreement": {"margin": 0.02, "all methods": {"on_each_member's_sign": {"agree": 5, "disagree": 0}, "on_each_pair's_order": {"agree": 10, "disagree": 0}}, "PBEsol against r²SCAN+rVV10": {"on_each_member's_sign": {"agree": 5, "disagree": 0}, "on_each_pair's_order": {"agree": 10, "disagree": 0}, "mean_difference": -0.837, "mean_absolute_difference_as_percent_of_the_mean_size": 21.5, "mean_absolute_difference_in_changes_between_members_as_percent_of_their_mean_size": 10.4}, "RPBE against r²SCAN+rVV10": {"on_each_member's_sign": {"agree": 5, "disagree": 0}, "on_each_pair's_order": {"agree": 10, "disagree": 0}, "mean_difference": 0.199, "mean_absolute_difference_as_percent_of_the_mean_size": 5.1, "mean_absolute_difference_in_changes_between_members_as_percent_of_their_mean_size": 13.6}}}]}